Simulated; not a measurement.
{"formula": "CuIn3P2Te2", "space_group": "P-4m2", "property": "spin–orbit splittings at the band edges", "method": {"name": "r²SCAN with spin–orbit coupling", "program": "dft", "known_error": "In our tests on 11 semiconductors with no atom heavier than tellurium, r²SCAN's split-off energies were typically 5% under the measured ones (in Carrier and Wei, arXiv:cond-mat/0403409), while its gaps are usually too narrow, and its spin splittings have had only one test against measurement (Sakano et al., arXiv:1205.3005)."}, "notes": ["The bands, and so the gap, were made self-consistent with spin–orbit coupling, with no atom moved.", "The remaining notes are on the crystal's structure and ground state.", "The ground state's two gaps alone don't show whether spin–orbit coupling has inverted the bands.", "r²SCAN+rVV10 puts Cu's and Ag's filled d levels too high, so such a compound's gap is typically 0.6 to 1.1 eV too narrow, and can close.", "With spin–orbit coupling a gap in r²SCAN+rVV10 is usually too narrow, unless the bands are inverted, so it needn't be nearer the real one than the gap without."], "caution": "Some of these results are doubtful; see the notes after them.", "values": {"r²SCAN_gap_without_the_coupling_eV": 0.33, "r²SCAN_gap_with_the_coupling_eV": 0.21, "valence_top_at": "Γ", "conduction_bottom_at": "Γ", "valence_spin_splitting_meV": 1, "valence_spin_splitting_coefficient_α_eV_Å": 0.2, "conduction_spin_splitting_meV": 0, "conduction_spin_splitting_coefficient_α_eV_Å": "under 0.05"}, "structure": {"cell": {"a": 4.264, "c": 12.131}, "sites": [["Cu", "1a", 0, 0, 0], ["In", "1d", 0, 0, 0.5], ["In", "2f", 0.5, 0.5, 0.2638], ["P", "2g", 0, 0.5, 0.3816], ["Te", "2g", 0, 0.5, 0.8846]], "relaxed_in": "r²SCAN+rVV10", "starting_structure": "a calculated one, made by putting other elements into a structure from the Materials Project or the Crystallography Open Database and relaxing it with the learned potential PET-OMat"}, "ground_state": {"method": "r²SCAN+rVV10", "program": "dft", "energy_above_hull_meV_per_atom": 12, "magnetic_order": "none"}, "notes_on_the_results": {"notes": ["In so narrow a gap the coupling may have inverted the bands, which this calculation doesn't check.", "r²SCAN's gap with the coupling, 0.21 eV, is well under HSE06's with spin–orbit coupling, 0.64, which can make the spin splittings many times too large.", "Without the coupling, the valence edge at Γ has three levels within 271 meV. With it, the second pair of levels there lies 158 meV lower than the first, and the third 481 meV lower. The closest fit to one threefold level has a split-off energy of 323 meV. That doesn't count as a value, since the coupling may have carried them past the other edge.", "Without the coupling, the conduction edge isn't a threefold level that lies clear of the other bands, so it gets no split-off energy.", "Spins at the valence edge: the band's two branches lie within 1 meV of each other. Near Γ they part by 2αk, with a linear coefficient α of 0.20 eV Å across [0 0 1] and next to nothing along it. The two branches carry next to no spin.", "Spins at the conduction edge: the band's two branches lie within 1 meV of each other. Near Γ they have no splitting that is linear in k, or one with a coefficient under 0.05 eV Å."]}, "run_times": {"this_property": ["r²SCAN single point, 2 runs (8 atoms): 11 s (50 k-points) and 23 s (243 k-points) on 4 vCPUs (Intel Xeon).", "r²SCAN single point with band energies, 3 runs (8 atoms, 100 k-points): from 7 s (bands at 13 k-points) to 42 s (bands at 78 k-points) on 4 vCPUs, summing to 63 s.", "r²SCAN+SOC single point with band energies (8 atoms, 100 k-points, with a search for the band edges): 70 s on 16 vCPUs (AMD EPYC).", "Together these used 25 vCPU-minutes."]}}